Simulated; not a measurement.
{"formula": "NiGaO3", "space_group": "P-1", "property": "lattice thermal conductivity", "of": {"temperature_K": 300}, "method": {"name": "the phonons' Boltzmann equation with three-phonon, four-phonon and isotope scattering but none by spins, and wave-like tunnelling between branches, on forces from r²SCAN+U", "program": "The DFT code, phono3py 4.13 and FourPhonon 1.3, with our own scripts for the force constants", "known_error": "In our test of r²SCAN near 300 K on 44 crystals that are bonded in three dimensions, it lay typically 13% above single crystals' measured values and 50% above polycrystals', and one in ten was off by a factor of 2. None of those was a metal or a magnet, or held hydrogen."}, "notes": ["The crystal is taken as perfectly ordered, and any mixing of its elements on one kind of site, as in a solid solution, would usually lower the conductivity, and greatly if their masses differ widely.", "The conductivity is a mean over directions, for the perfect lattice as it is at 0 K, whether or not that survives to this temperature.", "The force constants were fitted to the forces in 70 randomly displaced supercells, with Born charges found by perturbation theory with PBEsol+U, on the crystal as relaxed in that, with a U of 6.2 eV on Ni.", "The forces are those of the antiferromagnetic state that was calculated, at 0 K. Heat that the spins carry is left out, and so is their scattering of phonons. That scattering would lower the lattice's part, above all where the spins are disordered. In our test at 300 K, MnF₂, MnO and MnTe, and NiO and Fe₂O₃ with a U, came out at 0.7 to 1.4 times their measured conductivities, but Cr₂O₃ at 3.4 times.", "The strongest bonds set the cubic forces' share, which says little of a loosely held atom.", "The carriers' medians are weighted by the heat that each mode carries, and that of the free path needn't be the product of the other two. These medians follow whichever modes still carry the heat, so more scattering can raise them.", "Branches are counted from the lowest at each wavevector.", "The phonons' mesh has 891 wavevectors, and a listed mode's share of the heat is that of all its equivalent wavevectors together. The modes nearest Γ also stand for the longer waves that the mesh misses, so their shares, and those of the lowest frequencies, depend on the mesh.", "Tunnelling between branches is in the conductivity, and is left out of the shares of the heat and of the medians.", "The grains' walls are taken to scatter every phonon. The values by axis within one grain have the bulk crystal's tunnelling.", "The heat capacity and the diffusivity too are the vibrations' alone.", "Wavevectors q are in the reciprocal axes of the conventional cell.", "The remaining notes are on the crystal's structure and ground state.", "In our tests on oxides, the gap in r²SCAN with a U missed measured ones by 0.5 eV on average, and was about as often too wide as too narrow.", "r²SCAN+U can choose the wrong magnetic order, or give one to a crystal that really has none."], "structure": {"cell": {"a": 4.871, "b": 4.927, "c": 5.187, "alpha": 62.45, "beta": 89.3, "gamma": 62.32}, "sites": [["Ni", "2i", 0.1546, 0.1928, 0.4626], ["Ga", "2i", 0.3578, 0.7831, 0.0734], ["O", "2i", 0.049, 0.0075, 0.2537], ["O", "2i", 0.2529, 0.2919, 0.7481], ["O", "2i", 0.4294, 0.3167, 0.2421]], "relaxed_in": "r²SCAN+U (U = 2.4 eV on Ni)", "starting_structure": "a calculated one from the Alexandria database"}, "values": {"conductivity_W_per_m_K": 14, "conductivity_by_axis_W_per_m_K": {"a": 14, "b": 14, "c": 15}, "principal_conductivities_W_per_m_K": [11, 14, 16], "isotopically_pure_conductivity_W_per_m_K": 14, "conductivity_in_100_nm_grains_W_per_m_K": 8.1, "conductivity_by_axis_within_one_100_nm_grain_W_per_m_K": {"a": 8.4, "b": 8.0, "c": 8.8}, "frequency_below_which_heat_is_carried_in_100_nm_grains_cm-1": {"50%": 117, "90%": 269}, "percent_of_heat_by_the_lowest_three_branches_in_100_nm_grains": 73, "lattice_thermal_diffusivity_mm2_per_s": 4.2, "isochoric_heat_capacity_MJ_per_m3_K": 3.24, "heat_carriers": {"median_free_path_nm": 57, "median_speed_km_per_s": 3.9, "median_lifetime_ps": 12, "percent_of_heat_capacity_that_carries_half_the_heat": 0.7}, "frequency_below_which_heat_is_carried_cm-1": {"50%": 87, "90%": 217}, "percent_of_heat_by_frequency_cm-1": {"0 to 50": 17, "50 to 100": 40, "100 to 150": 25, "150 to 200": 7, "200 to 250": 4, "250 to 300": 3, "over 300": 4}, "percent_of_heat_by_branch": {"1": 22, "2": 32, "3": 29, "4": 2, "5": 2, "6": 2, "7 to 30": 10}, "modes_that_carry_the_most_heat": [{"branch": 3, "at": "q = (0, 0, 1/9)", "equivalent_wavevectors": 2, "frequency_cm-1": 60, "speed_km_per_s": 7.2, "lifetime_ps": 73, "percent_of_heat": 5.1}, {"branch": 3, "at": "q = (1/11, 1/9, 0)", "equivalent_wavevectors": 2, "frequency_cm-1": 68, "speed_km_per_s": 7.7, "lifetime_ps": 39, "percent_of_heat": 3.2}, {"branch": 1, "at": "q = (1/11, 0, −1/9)", "equivalent_wavevectors": 2, "frequency_cm-1": 38, "speed_km_per_s": 3.9, "lifetime_ps": 130, "percent_of_heat": 2.5}, {"branch": 3, "at": "q = (1/11, 0, 0)", "equivalent_wavevectors": 2, "frequency_cm-1": 52, "speed_km_per_s": 7.1, "lifetime_ps": 38, "percent_of_heat": 2.2}, {"branch": 3, "at": "q = (0, 1/9, 1/9)", "equivalent_wavevectors": 2, "frequency_cm-1": 68, "speed_km_per_s": 7.4, "lifetime_ps": 26, "percent_of_heat": 1.9}, {"branch": 1, "at": "q = (0, 1/9, 0)", "equivalent_wavevectors": 2, "frequency_cm-1": 38, "speed_km_per_s": 3.8, "lifetime_ps": 100, "percent_of_heat": 1.9}, {"branch": 2, "at": "q = (1/11, 1/9, 1/9)", "equivalent_wavevectors": 2, "frequency_cm-1": 41, "speed_km_per_s": 4.2, "lifetime_ps": 78, "percent_of_heat": 1.8}, {"branch": 2, "at": "q = (1/11, 0, 0)", "equivalent_wavevectors": 2, "frequency_cm-1": 30, "speed_km_per_s": 4.3, "lifetime_ps": 72, "percent_of_heat": 1.6}], "heat_capacity_weighted_anharmonic_linewidth_percent_of_frequency": 1.5, "cubic_forces_at_classical_thermal_displacements_percent_of_harmonic": 14, "four_phonon_percent_of_heat_carrying_phonons_scattering": 4, "tunnelling_percent_of_conductivity": 3}, "ground_state": {"method": "r²SCAN+U", "program": "dft", "energy_above_hull_meV_per_atom": 113, "magnetic_order": "antiferromagnetic"}, "notes_on_the_results": {"notes": ["The direction of the lowest principal value lies 27° from the normal to a and c.", "The conductivity would be 4% higher without four-phonon scattering, and unchanged in the relaxation-time approximation.", "Our own correction for the longest sound waves, which phono3py's mesh samples poorly, gives 15% of the conductivity.", "Tunnelling isn't calculated again for the mean values without four-phonon scattering, with one isotope of each element and in grains, but is held at 0.35 W/(m K).", "By the fitted force constants, the lowest optical mode at Γ is 172 cm⁻¹, with 87% of its kinetic energy on Ga and 11% on Ni; and the lowest mode of the waves that double the cell, at q = (1/2, 1/2, 0), is 127 cm⁻¹, with 79% of its kinetic energy on Ga and 14% on O.", "A separate calculation of its harmonic spectrum, by frozen waves, found no imaginary mode at its own wavevectors."]}, "run_times": {"this_property": ["Drawing of randomly displaced supercells: 2 s on 4 vCPUs (AMD EPYC).", "r²SCAN+U single point, 74 runs (spin-polarised): from 24 s (60 atoms, 2×2×2 k-mesh) to 3.1 min (100 atoms, 2×2×2 k-mesh) on 16 vCPUs, summing to 76 min.", "PBEsol+U single point, 6 runs (20 atoms, spin-polarised): from 8 s (32 k-points, light settings) to 1.8 min (256 k-points) on 4 vCPUs, summing to 3.2 min.", "PBEsol+U search for the lowest filling of the orbitals, 2 runs (20 atoms, 18 k-points, spin-polarised, light settings): 6 to 15 s each on 4 vCPUs.", "PBEsol+U relaxation (20 atoms, 108 k-points, spin-polarised, 7 steps): 1.7 min on 4 vCPUs (Intel Xeon 6975P-C).", "PBEsol+U single point with band energies, 2 runs (20 atoms, 224 k-points, spin-polarised): 68 s (bands at 60 k-points) and 84 s (bands at 359 k-points) on 4 vCPUs.", "PBEsol+U single point with band energies (20 atoms, 224 k-points, bands at 30 k-points, spin-polarised): 3 s on one H100 GPU.", "PBEsol+U DFPT permittivity and Born charges with their ground state (20 atoms, 224 k-points, 600-point k-mesh for the field's response in a reduced basis, spin-polarised): 8.7 min on one H100 GPU.", "phono3py and FourPhonon, phonon Boltzmann transport with three-phonon scattering and randomly sampled four-phonon processes, after a fit of force constants to given forces (10 atoms, 891 three-phonon q-points): 10 min on 16 vCPUs (AMD EPYC).", "Together these used 23 vCPU-hours and 8.8 min of an H100."]}}